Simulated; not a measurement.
{"material": "Fm-3m CaF₂(110) on Pnma SrRuO₃(100)", "what": "A dielectric film's permittivity, and the inverse capacitance of its ideal interface, calculated in r²SCAN+rVV10", "check_against_measurements": "The interface capacitance from this method failed its check against measurements, so it is only an ideal, abrupt interface's and shouldn't be taken for a real device's. On six measured capacitors it did worse than guessing, being about 60 m²/F too low for two of amorphous Al₂O₃, for which sapphire stood in, and from 7 too low to 9 too high for the others. The permittivities were far better than guessing, but also missed the bars that were set beforehand: the static one through a few crystals with soft modes, and the electronic one narrowly.", "cell": {"method": "Both lattices are from r²SCAN+rVV10 in VASP, and the electrode is strained to fit the film. This is the pair's smallest fit, whose faces needn't be those that would grow. The learned potential PET-MAD, with D3's dispersion, relaxed 30 placings and chose the endings and how the two lie. The potential has no spin, so it held the electrode rigid, with stand-ins for any Fe or Co. r²SCAN+rVV10 in our DFT code then relaxed the stack to 0.01 eV/Å, within any symmetry that it nearly had, and with the electrode's last 3 Å held where that potential left it. In DFT the electrode started as a ferromagnet. It wasn't searched for unstable modes, and nothing tests whether the two would react.", "film": {"bulk_lattice_lengths_A": [5.427, 5.427, 5.427], "atoms": 66, "thickness_between_outer_atoms_A": 20.6, "plane_at_the_interface_before_relaxing": "2 Ca and 4 F"}, "electrode": {"bulk_lattice_lengths_A": [5.531, 7.848, 5.568], "atoms": 50, "thickness_between_outer_atoms_A": 13.7, "plane_at_the_interface_before_relaxing": "2 O", "strain_in_the_plane": "−2.2% and −2.5%"}, "shortest_distance_across": "2.11 Å, from the electrode's Ru to the film's F"}, "definitions": "The permittivity is along the film's normal. For a film of thickness t, 1/C per area is t/(ε ε₀) plus this one interface's inverse capacitance, and a capacitor's other interface adds its own. t counts from where the film would begin if all its atoms had the density of its middle, and each Å by which that plane is moved into the film adds 11.29/ε m²/F. A negative value only means that the film acts thinner than t. The added oxide thickness is the same quantity in Å of SiO₂. The electrode's imperfect screening is included. A small part of that, the Fermi level's rise within its bands, was worked out from its levels outside the program. Here t counts from 1.13 Å above the electrode's highest atom. Our DFT code's own output counts t from the input's dielectric_boundary, midway between the two sides, and lacks that small part, so it prints another value.", "with_relaxed_ions": {"method": "r²SCAN+rVV10, on 5×4 k-points with 0.15 eV of Gaussian smearing. A charged sheet over the film draws in 3×10¹² electrons per cm², and the values come from a straight line through the potential's change in the film. The ions relax in its field, at 0 K, with the film free along its normal and in shear but clamped in its plane. Constant forces cancel those that the first relaxation left.", "program": "Our DFT code (PAW, 500 eV)", "known_error": "The permittivity was a median of 4% from measurements at room temperature, on 39 crystals, but four of the five measured above 30 came out 18 to 110% too high. The inverse capacitance failed its check, and in trials on about 40 stacks a thicker film, a tighter relaxation or an electrode's finer k-mesh moved it by up to 0.8 m²/F, but for one that then fell into another structure.", "warnings": ["Some of these results are doubtful; see the notes after them."], "moment_of_the_cell_bohr_magnetons": 25.8, "errors_from_the_lines_bend_and_any_leak_alone": {"permittivity": 0.1, "inverse_capacitance_m2_per_F": 0.3}, "static_permittivity": 6.98, "inverse_interface_capacitance_m2_per_F": 3.4, "added_oxide_thickness_A": 1.2, "notes_on_the_results": {"warnings": ["The gate stack's results may be inaccurate because the permittivity varies by 1.5% near the middle of the film. Use a thicker film of one material.", "Relaxing the ions changes the inverse capacitance by 5 m²/F. So large a step can come from a soft shift of the whole film, which depends on this cell's own bonding."]}}, "with_frozen_ions": {"method": "r²SCAN+rVV10, on 5×4 k-points with 0.15 eV of Gaussian smearing. A charged sheet over the film draws in 3×10¹² electrons per cm², and the values come from a straight line through the potential's change in the film. The ions are frozen.", "program": "Our DFT code (PAW, 500 eV)", "known_error": "The permittivity was 5% too high on average, against 36 measured crystals. This inverse capacitance wasn't compared with measurements. A k-mesh twice as fine moved it by up to 0.3 m²/F on ten electrodes. VASP repeated it within 0.5 on five of the six stacks that had a value in both codes.", "moment_of_the_cell_bohr_magnetons": 25.8, "errors_from_the_lines_bend_and_any_leak_alone": {"permittivity": 0.0002, "inverse_capacitance_m2_per_F": 0.005}, "electronic_permittivity": 2.21, "inverse_interface_capacitance_m2_per_F": 8.5, "added_oxide_thickness_A": 2.9}, "bulk_crystal": {"method": "The dielectric response of the film's bulk crystal in r²SCAN+rVV10, along the film's normal, at 0 K and in a fixed cell", "program": "our DFT code", "known_error": "Against measurements, the electronic value was 5% too high on average (41 crystals). The static one was a median of 5% off (43), but up to 60% too high where a mode is soft, and over three times too high in rutile.", "pressure_at_this_lattice_GPa": -0.5, "static_permittivity": 7.05, "electronic_permittivity": 2.2}, "structure": {"about": "As relaxed above. The first 66 atoms are the film's.", "cell_in_the_plane_A": [[0.0, 5.427], [-7.675, 0.0]], "symbols": "Ca F F Ca F F Ca F F Ca F F Ca F F Ca F F Ca F F Ca F F Ca F F Ca F F Ca F F Ca F F Ca F F Ca F F Ca F F Ca F F Ca F F Ca F F Ca F F Ca F F Ca F F Ca F F O O Sr O Ru Ru O Sr O O O O Sr O Ru Ru O Sr O O O O Sr O Ru Ru O Sr O O O O Sr O Ru Ru O Sr O O O O Sr O Ru Ru O Sr O O", "positions_A": "-3.72 4.45 40.77; -1.81 0.31 40.94; -1.81 3.16 40.93; -1.81 1.73 39.09; -3.72 3.08 38.99; -3.72 0.38 38.99; -3.72 4.45 37.07; -1.81 0.38 37.11; -1.81 3.09 37.11; -1.81 1.73 35.20; -3.72 3.09 35.18; -3.73 0.38 35.18; -3.72 -0.98 33.27; -1.81 0.38 33.28; -1.81 3.09 33.28; -1.81 1.73 31.36; -3.73 3.09 31.36; -3.72 0.38 31.36; -3.72 -0.98 29.45; -1.81 0.38 29.44; -1.81 3.09 29.46; -1.80 1.73 27.53; -3.69 3.09 27.53; -3.74 0.38 27.55; -3.73 -0.97 25.62; -1.83 0.39 25.65; -1.79 3.13 25.54; -1.88 1.85 23.65; -3.93 3.16 23.61; -3.71 0.43 23.77; -3.61 -0.82 21.75; -1.87 0.63 21.83; -1.76 3.38 22.05; -7.56 4.45 40.77; -5.64 0.31 40.94; -5.64 3.16 40.94; -5.64 1.73 39.09; -7.56 3.08 38.99; -7.56 0.38 38.99; -7.56 4.45 37.07; -5.64 0.38 37.11; -5.64 3.09 37.11; -5.64 1.73 35.20; -7.56 3.09 35.18; -7.56 0.38 35.18; 0.11 -0.98 33.27; -5.64 0.38 33.28; -5.64 3.09 33.28; -5.64 1.73 31.37; 0.12 3.09 31.36; -7.57 0.38 31.36; -7.57 -0.98 29.45; -5.65 0.37 29.47; -5.64 3.09 29.45; -5.64 1.74 27.56; -7.59 3.10 27.53; 0.12 0.38 27.54; -7.56 -0.96 25.61; -5.64 0.35 25.65; -5.64 3.07 25.69; -5.63 1.68 23.79; -7.24 3.26 23.56; 0.05 0.55 23.82; -0.07 -0.65 21.87; -5.67 0.38 21.83; -4.19 2.78 20.31; -7.41 2.33 6.00; -4.02 2.33 6.00; -1.88 1.11 7.13; -5.71 4.14 7.23; -3.80 3.84 7.25; -7.63 3.84 7.25; -1.88 3.54 7.27; -5.71 1.15 7.38; -0.18 5.36 8.51; -3.58 5.36 8.51; -7.41 2.65 8.84; -4.02 2.65 8.84; -1.88 3.89 9.91; -5.71 0.83 10.04; -3.81 1.14 10.08; -7.62 1.15 10.08; -1.88 1.44 10.12; -5.71 3.82 10.23; -0.17 5.02 11.34; -3.58 5.02 11.35; -7.39 2.32 11.66; -4.04 2.32 11.66; -1.88 1.06 12.71; -5.71 4.13 12.89; -3.80 3.81 12.92; -7.63 3.83 12.91; -1.87 3.49 12.91; -5.71 1.14 13.08; -0.21 5.37 14.11; -3.54 5.34 14.14; -7.42 2.64 14.49; -4.00 2.60 14.51; -1.87 3.81 15.50; -5.72 0.75 15.62; -3.80 1.06 15.77; -7.63 1.08 15.74; -1.87 1.40 15.86; -5.71 3.72 15.93; -0.18 4.94 16.84; -3.54 4.88 16.91; -7.35 2.17 17.40; -4.06 2.17 17.41; -1.86 0.99 18.45; -5.72 4.09 18.47; -3.80 3.82 18.52; -7.64 3.79 18.55; -1.86 3.43 18.60; -5.68 1.12 19.10; -0.07 5.28 19.72; -3.65 5.32 19.64"}, "notes_on_the_results": {"warnings": ["At the interface, 1 F of the film's atoms lost at least half of their bonds within it."]}, "run_times": ["structure search with the learned potential PET-MAD and D3 (116 atoms): 256 s on 16 vCPUs (AMD EPYC).", "r²SCAN+rVV10 relaxation of the stack in our DFT code (116 atoms): 625 s on 32 vCPUs (AMD EPYC).", "r²SCAN+rVV10 gating of the stack with frozen ions in our DFT code (116 atoms): 805 s on 32 vCPUs (AMD EPYC).", "r²SCAN+rVV10 gating of the stack with relaxed ions in our DFT code (116 atoms): 2,375 s on 60 vCPUs (Intel Xeon).", "r²SCAN+rVV10 dielectric response of the bulk crystal in our DFT code (3 atoms): 15 s on 16 vCPUs (AMD EPYC)."]}